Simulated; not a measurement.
{"formula": "Ba2Rh2In", "space_group": "C2/c", "property": "Bader charges", "method": {"name": "r²SCAN, with Bader's analysis of the density", "program": "our DFT code", "known_error": "In our tests on over 100 crystals, our DFT code's and VASP's mean charges of an element differed by 0.01 e in the median, and by about 0.3 e at most, in perchlorates, where our DFT code's match a calculation with all the electrons."}, "notes": ["A Bader charge is not an oxidation state: in a salt it's usually smaller, and in an alloy it also counts how the atoms share the space.", "Our own script averages the atoms' charges, and gives any maximum of the density on a bond between two like atoms of a non-metal or metalloid to those atoms.", "Electrons between the atoms, as in an electride, count as an atom's unless the density has a maximum there."], "structure": {"cell": {"a": 10.659, "b": 6.336, "c": 8.201, "beta": 103.44}, "sites": [["Ba", "8f", 0.1472, 0.1342, 0.1448], ["Rh", "8f", 0.1421, 0.3488, 0.5099], ["In", "4e", 0, 0.592, 0.25]], "relaxed_in": "r²SCAN", "starting_structure": "a calculated one, made by putting other elements into a structure from the Materials Project or the Crystallography Open Database and relaxing it with the learned potential PET-OMat"}, "values": {"mean_charges_e": {"Ba": 1.11, "Rh": -1.08, "In": -0.05}, "mean_basin_volumes_Å3": {"Ba": 27.3, "Rh": 26.8, "In": 26.5}}, "ground_state": {"method": "r²SCAN", "program": "our DFT code", "energy_above_hull_meV_per_atom": 0, "magnetic_order": "none"}, "run_times": {"this_property": ["Our DFT code, r²SCAN single point with Bader charges (10 atoms, 320 k-points): 20 s on 16 vCPUs (AMD EPYC)."]}}